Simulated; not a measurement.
{"formula": "Mg2Al3TiS8", "space_group": "R-3m", "property": "effective masses", "method": {"name": "r²SCAN without spin–orbit coupling or phonons, as the bare bands' conductivity masses, averaged over each edge's carriers at 300 K", "program": "The DFT code and BoltzTraP2 26.3.1", "known_error": "We have no test on magnets or on bands as narrow as its holes', whose masses depend strongly on the functional, and whose real carriers often hop as small polarons."}, "notes": ["A carrier's mass is the harmonic mean over directions.", "The distance to the next band is the least at one k-point, among the states within 0.1 eV of the edge.", "The masses are averaged over magnetic domains.", "The moments are held in their order, which a real crystal may have lost at 300 K. Another order, even of nearly the same energy, can halve or double a heavy mass.", "The remaining notes are on the crystal's structure and ground state.", "r²SCAN can choose the wrong magnetic order, or give one to a crystal that really has none."], "caution": "Some of these results are doubtful; see the notes after them.", "structure": {"cell": {"a": 7.232, "c": 17.81}, "sites": [["Mg", "6c", 0, 0, 0.3745], ["Al", "9d", 0.5, 0, 0.5], ["Ti", "3a", 0, 0, 0], ["S", "6c", 0, 0, 0.2376], ["S", "18h", 0.1532, 0.8468, 0.0894]], "relaxed_in": "r²SCAN", "starting_structure": "a calculated one from the Materials Project"}, "values": {"electron_mass_mₑ": 1.6, "electron_masses_by_direction_mₑ": {"in the ab plane": 2.7, "along c": 0.88}, "electron_density_of_states_mass_mₑ": 2.6, "effective_density_of_conduction_states_at_300_K_per_cm3": 1e+20, "distance_to_the_next_conduction_band_of_its_spin_eV": 0.05, "hole_mass_mₑ": 19, "hole_masses_by_direction_mₑ": {"in the ab plane": 18, "along c": 23}, "hole_density_of_states_mass_mₑ": 11, "effective_density_of_valence_states_at_300_K_per_cm3": 8.6e+20, "distance_to_the_next_valence_band_of_its_spin_eV": 1.34}, "ground_state": {"method": "r²SCAN", "program": "dft", "energy_above_hull_meV_per_atom": 48, "magnetic_order": "antiferromagnetic"}, "notes_on_the_results": {"notes": ["The gap of these bands, 0.54 eV, is well under HSE06's, 2.11, but HSE06 can overstate the gaps of such compounds, so either may be the nearer.", "The real crystal may be a metal, without these band edges.", "The magnetic cell is twice as large as the crystal's primitive cell. That folds the bands, so the next band can be the same one, brought from another wavevector.", "The remaining notes are on the crystal's structure and ground state.", "In its magnetic order, a distortion strains the crystal by up to 0.5% and shifts atoms by up to 0.03 Å, which is averaged out in the structure that is given.", "Without a U, the gap in r²SCAN of a compound with moments on an open d shell can be several times too narrow."]}, "run_times": {"this_property": ["r²SCAN single point with band energies, 5 runs (28 atoms, 108 k-points, spin-polarised): from 32 s (bands at 33 k-points) to 1.8 min (bands at 320 k-points) on 16 vCPUs (AMD EPYC), summing to 6.1 min.", "BoltzTraP2, band interpolation and Boltzmann transport (28 atoms, 8 bands, 472 irreducible k-points): 4 s on 4 vCPUs (AMD EPYC).", "Together these used 98 vCPU-minutes."]}}